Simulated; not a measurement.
{"formula": "NaTi2Cl7", "space_group": "P2_1/m", "property": "orbital make-up of the electronic states", "method": {"name": "r²SCAN+U+rVV10 (U = 1.4 eV on Ti), with Löwdin's projections of the states", "program": "our DFT code", "known_error": "In our tests on eleven compounds of Cr to Ni, VASP's U, which acts on other orbitals than our DFT code's, gave the d states 1 to 9 points more of the valence edge, in one made the lowest empty state another band's, and moved the d states' centre up by up to 0.4 eV and the anion's p down by up to 0.6 in the five where those were compared, while another choice of orbitals often changes a share by 10 to 60% of itself."}, "notes": ["Our DFT code projects the states on free atoms' orbitals, made orthogonal by Löwdin's method, and our own script averages over energy, so counts and shares are approximate.", "A shell's centre is the mean energy of the middle 80% of its filled states, over all its element's atoms, and its marks are the means around their 10% and 90% points. Its count includes its share of the bonds, so a formally empty shell has one too.", "Energies are from the valence-band top, and states are counted down to −17 eV. A shell may have gaps between its marks, so its centre is a mean and needn't be a level. Weight in a distant band can pull a mark far out, and the centre too.", "The U lowers the filled states of the shell that it acts on and raises the empty ones, so these figures depend on its size.", "The shares of the highest filled and the lowest empty state are means over any states that are degenerate with them. Those within 0.3 eV can differ, since a flatter band nearby can outweigh that state.", "The rest of the states lies in shells that aren't named, such as most elements' outer s, or in no orbital, as between the atoms. Most metals' empty p shells aren't projected on, so their neighbours' counts and shares take in part of that weight.", "The remaining notes are on the crystal's structure and ground state.", "In our tests on five chlorides and bromides, the gap in r²SCAN with a U was up to 1.5 eV too narrow.", "r²SCAN+U+rVV10 can choose the wrong magnetic order, or give one to a crystal that really has none.", "A U can give moments to a compound with one d electron that really has none, as it does the metal SrVO₃, and VO₂, whose ions really pair."], "caution": "The crystal's structure or ground state is in some doubt; see the notes after the results.", "values": {"filled_shells": {"Ti 3d": {"electrons_per_atom": 2.4, "centre_eV": -2.41, "lower_mark_eV": null, "upper_mark_eV": 0.0}, "Cl 3p": {"electrons_per_atom": 5.5, "centre_eV": -3.04, "lower_mark_eV": -4.4, "upper_mark_eV": -1.8}}, "shares_within_0.3_eV_of_the_valence_band_top_percent": {"Ti 3d": 82, "Cl 3p": 16, "the rest": 2}, "shares_within_0.3_eV_of_the_conduction_band_bottom_percent": {"Ti 3d": 86, "Cl 3p": 11, "the rest": 2}, "shares_of_the_highest_filled_state_percent": {"Ti 3d": 77, "Cl 3p": 21, "the rest": 2}, "shares_of_the_lowest_empty_state_percent": {"Ti 3d": 82, "Cl 3p": 14, "the rest": 3}}, "structure": {"cell": {"a": 6.334, "b": 11.425, "c": 7.046, "beta": 95.37}, "sites": [["Na", "2e", -0.101, 0.25, -0.0552], ["Ti", "4f", 0.3938, 0.1062, 0.347], ["Cl", "2e", 0.0927, 0.25, 0.3386], ["Cl", "2e", 0.5192, 0.25, 0.115], ["Cl", "2e", 0.558, 0.25, 0.5813], ["Cl", "4f", 0.2359, 0.5134, 0.1173], ["Cl", "4f", 0.2725, 0.0005, 0.6149]], "relaxed_in": "r²SCAN+U+rVV10 (U = 1.4 eV on Ti)", "starting_structure": "a guess, made by putting other elements into another crystal's structure, and relaxing or resizing it with learned potentials"}, "ground_state": {"method": "r²SCAN+U+rVV10", "program": "our DFT code", "energy_above_hull_meV_per_atom": 48, "magnetic_order": "antiferromagnetic"}, "notes_on_the_results": {"notes": ["Part of Ti 3d lies far down, among the s bands, which pull its lower mark down to −7.4 eV, so that isn't given as a value.", "The remaining notes are on the crystal's structure and ground state.", "The crystal's relaxation moved far from the starting structure.", "The crystal's strongest bonds, judged by their lengths, formed layers before its relaxation, and now form a three-dimensional network.", "The electrons with a U may settle in several states, and this is the lowest that a search found in this cell."]}, "run_times": {"this_property": ["Our DFT code, r²SCAN+U+rVV10 single point with density of states (20 atoms, 48 k-points, 360-point k-mesh for the density of states, spin-polarised): 4.9 min on 16 vCPUs (Intel Xeon)."]}}